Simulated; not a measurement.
{"what": "Decomposition of SiCl3CH2CHCH2 in the gas", "formula": "SiC3H5Cl3", "about": "The first step by which one uncharged molecule falls into two, in the gas, which competes with atomic layer deposition. Routes of several steps, chains of radicals, reactions between molecules and those on surfaces weren't searched, and any of them can be far faster. The molecule is a precursor, a co-reactant or a possible by-product of a cycle that deposits a conductor, and may never have been made. Formulas show which atoms are joined, and no multiple bonds.", "method": {"program": "The DFT code, in Gaussian basis sets, with all electrons and scalar relativity (X2C), but for the values that are marked as in plane waves.", "search": "The learned potential OrbMol-v2 searched each species' shapes, conformers and spins. It also ranked the breaking of every bond outside a ring, and the usual eliminations, in which an atom or group moves through a ring of up to six to another that then leaves. It sought the saddles of up to six with low products. DFT followed the loss of each ligand from a metal, and what the potential found likeliest of the rest. Retro-ene steps, those that break two bonds of a ring, and most within one alkyl group weren't searched.", "structures": "The lowest few forms of each low spin, and the saddles, were relaxed in PBE0-D3(BJ), which also gave the harmonic vibrations. That used x2c-TZVPPall on C and H, and the energies' basis on other atoms.", "energies": "Single points on those structures, each with a search for lower electronic states, in x2c-TZVPPall (quadruple zeta from K on) with added diffuse functions, and with no counterpoise correction. Open shells are unrestricted, and so is a singlet where that lowers it. Each species has the spin that is lowest in ωB97M-V, which is the main method, and a saddle has the molecule's. ωB97M(2) is a double hybrid, which can fail badly for a partly filled d shell.", "CCSD(T)": "On restricted Hartree–Fock orbitals, in x2c-TZVPPall, plus MP2's change on going to x2c-QZVPPall with added diffuse functions. Hf to Hg instead have cc-pwCVTZ-PP and cc-pwCVQZ-PP, with core potentials. The valence is correlated, with any shells just under it. It isn't extrapolated to a complete basis.", "plane_waves": "Four functionals that are used on metals' surfaces are shown for comparison, and enter no rate. They are PAW single points on the same structures and spins, with 10 Å or more between periodic images, and cutoffs centred on 510 or 570 eV. RPBE has no dispersion, and optB88-vdW is close kin to rev-vdW-DF2, so their agreement shows little.", "thermal_terms": "An ideal gas of rigid rotors with unscaled harmonic vibrations, in one conformer. The entropy of modes under about 100 cm⁻¹ is damped by Grimme's formula. All the methods share these terms, and the spin–orbit shift.", "charges_and_bond_orders": "Intrinsic charges come from the DFT code's own form of intrinsic atomic orbitals, and bond orders are Wiberg–Mayer indices in similar orbitals.", "rates": "A channel with a saddle has transition-state theory's rate, with no tunnelling. One without is a rough ceiling, as no path was calculated: the equilibrium constant, times the rate at which its products would rejoin at every collision of hard spheres 5 Å across. That ceiling and kT/h cap every channel. A barrier to rejoining, a change of spin or the need to line up can make the real rate lower by powers of ten. Each is then slowed to 100 Pa of N2 by Lindemann and Hinshelwood's formula, with strong collisions and harmonic states. They're forward rates alone, and an error of 10 kJ/mol changes one 8-fold at 300 °C. The shared entropies' error can be tenfold too, and isn't in the spread."}, "check_against_measurements": "On 36 measured main-group bond enthalpies (nearly all to H, halogens or alkyls, and none of them to Ga or In), ωB97M-V is off by a mean of 10 kJ/mol (3.1%), and passes the marks that were set beforehand. A check on 9 measured activation energies (of β-hydride elimination from alkyls of B, Al and Ga, and of the decay of SiH4, Si2H6 and GeH4) missed its marks, as only 5 gave a saddle in PBE0. With ωB97M-V added for such saddles, 9 of the same cases give one, and ωB97M-V is off by a mean of 10 kJ/mol (6.3%), and most on Si2H6, whose saddle lies under its products. Its changes between like molecules are 83% off, and too few are clear for a verdict. Those had too few cases like this molecule's fastest channel to check it. Against 5 measured rates of silanes' and aluminium alkyls' eliminations at high pressure, the rates were off by a mean factor of 18.1 in ωB97M-V, 19.8 in PBE0-D3(BJ) and 86.0 in r²SCAN-D4. As free-energy barriers, in ωB97M-V, 8 differences between them of over 0.2 eV (0.68 on average) were 29% off, and 100% had the right sign. So ωB97M-V missed our pass mark (tenfold, with differences under 50% off and 85% right in sign). No transition metal's rate was checked, nor the slowing at low pressure.", "searched": {"starts_of_the_molecule": 32, "channels_ranked_by_the_learned_potential": 11, "saddles_sought": 2, "saddles_that_it_found": 2}, "doubts": ["A molecule with a ring or a multiple bond often falls apart fastest by a shift of hydrogen, a retro-ene step or its ring's opening, which the total lacks.", "Some of these results are doubtful; see the notes after them."], "channels": [{"reaction": "SiCl3CH2CHCH2 → CH2CHCH2 + SiCl3", "how": "a covalent bond breaks", "products_less_the_molecule": {"enthalpy_at_298_K_kJ_per_mol": {"ωB97M-V": 328.2, "PBE0-D3(BJ)": 304.0, "r²SCAN-D4": 282.4, "ωB97M(2)": 331.9, "CCSD(T)": 324.5}, "agreement": "They agree on its sign, and span 49 kJ/mol, or 15% of ωB97M-V's.", "the_same_in_plane_waves": {"rev-vdW-DF2": 289.6, "r²SCAN+rVV10": 283.5, "optB88-vdW": 287.1, "RPBE": 252.2}, "PBE0-D3(BJ)_entropy_at_298_K_and_1_bar_J_per_mol_K": 169}, "ceiling_on_the_forward_rate_at_300_°C": {"log10_per_s_in_100_Pa_of_N2": {"ωB97M-V": -11.0, "PBE0-D3(BJ)": -8.8, "r²SCAN-D4": -6.8, "ωB97M(2)": -11.3, "CCSD(T)": -10.7}, "in_ωB97M-V": {"at_high_pressure": {"log10_per_s": -11.0, "Arrhenius_energy_kJ_per_mol": 329, "log10_of_the_prefactor_per_s": 19.0}, "log10_of_the_share_of_10_Pa_of_this_reactant_that_this_step_alone_would_split_at_equilibrium": -8.4}}}, {"reaction": "SiCl3CH2CHCH2 → SiCl3CHCHCH2 + H", "how": "a covalent bond breaks", "products_less_the_molecule": {"enthalpy_at_298_K_kJ_per_mol": {"ωB97M-V": 359.1, "PBE0-D3(BJ)": 341.9, "r²SCAN-D4": 332.2, "ωB97M(2)": 362.1, "CCSD(T)": 359.2}, "agreement": "They agree on its sign, and span 30 kJ/mol, or 8% of ωB97M-V's.", "the_same_in_plane_waves": {"rev-vdW-DF2": 349.7, "r²SCAN+rVV10": 332.3, "optB88-vdW": 345.5, "RPBE": 325.3}, "PBE0-D3(BJ)_entropy_at_298_K_and_1_bar_J_per_mol_K": 114}, "ceiling_on_the_forward_rate_at_300_°C": {"log10_per_s_in_100_Pa_of_N2": {"ωB97M-V": -16.0, "PBE0-D3(BJ)": -14.5, "r²SCAN-D4": -13.6, "ωB97M(2)": -16.3, "CCSD(T)": -16.1}, "in_ωB97M-V": {"at_high_pressure": {"log10_per_s": -16.0, "Arrhenius_energy_kJ_per_mol": 362, "log10_of_the_prefactor_per_s": 16.9}, "log10_of_the_share_of_10_Pa_of_this_reactant_that_this_step_alone_would_split_at_equilibrium": -11.3}}}, {"reaction": "SiCl3CH2CHCH2 → CH2CHCH2Cl + SiCl2", "how": "Cl and C join and leave the same Si", "products_less_the_molecule": {"enthalpy_at_298_K_kJ_per_mol": {"ωB97M-V": 302.4, "PBE0-D3(BJ)": 314.4, "r²SCAN-D4": 322.3, "ωB97M(2)": 307.8, "CCSD(T)": 307.9}, "agreement": "They agree on its sign, and span 20 kJ/mol, or 7% of ωB97M-V's.", "the_same_in_plane_waves": {"rev-vdW-DF2": 277.5, "r²SCAN+rVV10": 324.0, "optB88-vdW": 279.0, "RPBE": 253.0}, "PBE0-D3(BJ)_entropy_at_298_K_and_1_bar_J_per_mol_K": 176}, "saddle": {"notes": "It's the lowest of 32 tries with the learned potential, refined in PBE0-D3(BJ). It was followed downhill to both sides in PBE0-D3(BJ).", "over_the_molecule": {"enthalpy_at_298_K_kJ_per_mol": {"ωB97M-V": 334.0, "PBE0-D3(BJ)": 317.2, "r²SCAN-D4": 313.5, "ωB97M(2)": 339.5, "CCSD(T)": 340.9}, "agreement": "They agree on its sign, and span 27 kJ/mol, or 8% of ωB97M-V's.", "the_same_in_plane_waves": {"rev-vdW-DF2": 276.2, "r²SCAN+rVV10": 313.6, "optB88-vdW": 276.2, "RPBE": 283.7}, "PBE0-D3(BJ)_entropy_at_298_K_and_1_bar_J_per_mol_K": -4}, "in_PBE0-D3(BJ)": {"imaginary_wavenumber_cm⁻¹": 317, "breaking": [{"bond": "Si–Cl", "length_Å": 2.39, "PBE0_order": 0.54}, {"bond": "Si–C", "length_Å": 3.287, "PBE0_order": 0.06}], "forming": [{"bond": "C–Cl", "length_Å": 2.033, "PBE0_order": 0.65}], "atoms_Å": "C 0.000 0.000 0.000; H 0.523 -0.772 -0.549; H -0.587 0.694 -0.589; C -0.119 -0.044 1.350; H 0.442 -0.772 1.923; C -0.676 1.080 2.033; H -0.854 0.994 3.098; H -1.442 1.640 1.510; Si 1.950 1.744 0.173; Cl 3.358 0.591 1.226; Cl 0.748 2.529 2.084; Cl 2.961 3.576 -0.073"}}, "forward_rate_at_300_°C": {"log10_per_s_in_100_Pa_of_N2": {"ωB97M-V": -17.6, "PBE0-D3(BJ)": -16.0, "r²SCAN-D4": -15.7, "ωB97M(2)": -18.1, "CCSD(T)": -18.2}, "in_ωB97M-V": {"at_high_pressure": {"log10_per_s": -17.6, "Arrhenius_energy_kJ_per_mol": 338, "log10_of_the_prefactor_per_s": 13.3}, "log10_of_the_share_of_10_Pa_of_this_reactant_that_this_step_alone_would_split_at_equilibrium": -7.1}}}], "these_channels_together": {"conditions": "10 Pa of the vapour in 100 Pa of N2. In ωB97M-V at 300 °C the fastest is SiCl3CH2CHCH2 → CH2CHCH2 + SiCl3, which has only a ceiling. It's for single molecules, with no oligomer counted.", "fastest_of_them_at_300_°C": "the same in every method", "log10_of_the_ceiling_on_the_forward_rate_per_s": {"100 °C": {"ωB97M-V": -27.1, "PBE0-D3(BJ)": -23.7, "r²SCAN-D4": -20.7, "ωB97M(2)": -27.6, "CCSD(T)": -26.6}, "200 °C": {"ωB97M-V": -17.4, "PBE0-D3(BJ)": -14.7, "r²SCAN-D4": -12.3, "ωB97M(2)": -17.8, "CCSD(T)": -16.9}, "300 °C": {"ωB97M-V": -11.0, "PBE0-D3(BJ)": -8.8, "r²SCAN-D4": -6.8, "ωB97M(2)": -11.3, "CCSD(T)": -10.7}, "400 °C": {"ωB97M-V": -6.6, "PBE0-D3(BJ)": -4.7, "r²SCAN-D4": -3.0, "ωB97M(2)": -6.8, "CCSD(T)": -6.3}}, "spread_across_methods_in_powers_of_ten": {"100 °C": 6.9, "200 °C": 5.5, "300 °C": 4.5, "400 °C": 3.8}, "°C_at_which_the_ceiling_on_the_forward_rate_reaches_0.01_per_s": {"ωB97M-V": 545, "PBE0-D3(BJ)": 485, "r²SCAN-D4": 435, "ωB97M(2)": 555, "CCSD(T)": 540}, "°C_at_which_SiCl3CH2CHCH2 → CH2CHCH2 + SiCl3_alone_would_split_1%_of_10_Pa_of_its_reactant_at_equilibrium": {"ωB97M-V": 720, "PBE0-D3(BJ)": 650, "r²SCAN-D4": 585, "ωB97M(2)": 735, "CCSD(T)": 710}}, "species": [{"species": "SiCl3CH2CHCH2", "spin_in_ωB97M-V": "singlet", "in_PBE0-D3(BJ)": {"bond_lengths_Å": {"C–H": [1.08, 1.09], "C–C": [1.33, 1.49], "Si–C": [1.86], "Si–Cl": [2.04]}, "dipole_moment_D": 1.79, "highest_filled_level_eV": -7.66, "orbital_gap_eV": 7.11, "zero_point_energy_kJ_per_mol": 200.7, "entropy_at_298_K_J_per_mol_K": 408, "atoms_Å": "C 0.000 0.000 0.000; H 0.039 0.438 -0.991; H -0.092 -1.077 0.062; C 0.063 0.748 1.092; H 0.030 0.270 2.067; C 0.217 2.231 1.095; H -0.464 2.706 1.808; H 0.017 2.658 0.108; Si 1.932 2.765 1.572; Cl 3.293 2.138 0.195; Cl 2.443 1.992 3.389; Cl 2.018 4.800 1.688"}}, {"species": "CH2CHCH2", "spin_in_ωB97M-V": "doublet", "in_PBE0-D3(BJ)": {"bond_lengths_Å": {"C–H": [1.08, 1.09], "C–C": [1.38]}, "atoms_Å": "C 0.000 0.000 0.000; H -0.491 -0.915 0.302; H 0.839 0.341 0.595; C -0.421 0.713 -1.101; H -1.267 0.323 -1.661; C 0.154 1.884 -1.545; H -0.220 2.401 -2.418; H 1.000 2.319 -1.027"}}, {"species": "SiCl3", "spin_in_ωB97M-V": "doublet", "in_PBE0-D3(BJ)": {"bond_lengths_Å": {"Si–Cl": [2.04]}, "atoms_Å": "Cl 0.000 0.000 0.000; Si -0.946 -0.781 -1.634; Cl -1.088 -2.809 -1.432; Cl -2.818 0.021 -1.785"}}, {"species": "SiCl3CHCHCH2", "spin_in_ωB97M-V": "doublet", "in_PBE0-D3(BJ)": {"bond_lengths_Å": {"C–H": [1.08, 1.09], "C–C": [1.38, 1.39], "Si–C": [1.82], "Si–Cl": [2.04]}, "atoms_Å": "C 0.000 0.000 0.000; H -0.368 0.713 0.726; H 0.137 -1.025 0.324; C 0.285 0.378 -1.292; H 0.130 1.418 -1.563; C 0.758 -0.487 -2.265; H 0.913 -1.528 -1.991; Si 1.147 -0.021 -3.984; Cl 0.788 1.962 -4.294; Cl 3.104 -0.403 -4.412; Cl 0.021 -1.101 -5.299"}}, {"species": "H", "spin_in_ωB97M-V": "doublet"}, {"species": "CH2CHCH2Cl", "spin_in_ωB97M-V": "singlet", "in_PBE0-D3(BJ)": {"bond_lengths_Å": {"C–H": [1.08, 1.09], "C–C": [1.32, 1.48], "C–Cl": [1.8]}, "atoms_Å": "C 0.000 0.000 0.000; H -0.553 0.130 0.921; H -0.511 0.251 -0.923; C 1.248 -0.444 -0.001; H 1.741 -0.703 0.931; C 2.052 -0.611 -1.235; H 2.980 -0.040 -1.195; H 1.492 -0.329 -2.123; Cl 2.551 -2.322 -1.452"}}, {"species": "SiCl2", "spin_in_ωB97M-V": "singlet", "in_PBE0-D3(BJ)": {"bond_lengths_Å": {"Si–Cl": [2.08]}, "atoms_Å": "Cl 0.000 0.000 0.000; Si 1.859 0.891 -0.262; Cl 1.871 1.216 -2.315"}}], "relaxed_again_in_plane_waves": {"method": "From the same search, relaxed in rev-vdW-DF2 with the spin held, and with vibrations by finite differences. Its entropy is harmonic, at 1 bar, with softer modes raised to 50 cm⁻¹.", "species": [{"species": "SiCl3CH2CHCH2", "in_rev-vdW-DF2": {"spin": "singlet", "entropy_at_298_K_J_per_mol_K": 415, "wavenumbers_cm⁻¹_(imaginary_as_negative)": "48 64 119 144 167 199 213 287 394 428 558 567 606 742 770 906 922 988 1025 1151 1176 1291 1380 1412 1646 2934 2989 3048 3054 3138"}}]}, "notes_on_the_results": {"doubts": ["The DFT code warned of CH2CHCH2 in CCSD(T) (reference not lowest), so that method's value is less sure."]}, "run_times": ["search over shapes, conformers and spins, with the learned potential OrbMol-v2, 6 runs (3 to 12 atoms): 7 to 70 s each on 4 vCPUs (AMD EPYC, Intel Xeon).", "rev-vdW-DF2 relaxations and vibrations in plane waves, in the DFT code (12 atoms): 841 s on 8 vCPUs (AMD EPYC).", "single points in four functionals in plane waves, in the DFT code, 9 runs (1 to 12 atoms): 64 to 243 s each on 8 vCPUs (AMD EPYC).", "PBE0-D3(BJ) relaxations and vibrations, in the DFT code (12 atoms): 85 s on 8 vCPUs (AMD EPYC).", "single points in four functionals, with PBE0's charges and bond orders, in the DFT code, 2 runs (12 atoms): 56 to 68 s each on 8 vCPUs (AMD EPYC).", "survey of the ways to fall apart, with the learned potential OrbMol-v2 (12 atoms): 34 s on 4 vCPUs (Intel Xeon).", "CCSD(T) in a triple-zeta basis, and MP2 in a quadruple-zeta one, in the DFT code, 3 runs (11 to 12 atoms): 53 to 443 s each on 16 vCPUs (AMD EPYC).", "PBE0-D3(BJ) relaxations and vibrations, in the DFT code, 6 runs (1 to 11 atoms): 3 to 249 s each on 4 vCPUs (AMD EPYC).", "single points in four functionals, with PBE0's charges and bond orders, in the DFT code, 6 runs (1 to 11 atoms): 4 to 70 s each on 4 vCPUs (AMD EPYC).", "CCSD(T) in a triple-zeta basis, and MP2 in a quadruple-zeta one, in the DFT code, 4 runs (4 to 9 atoms): 17 to 26 s each on 8 vCPUs (AMD EPYC).", "CCSD(T) in a triple-zeta basis, and MP2 in a quadruple-zeta one, in the DFT code, 2 runs (1 to 3 atoms): 2 to 5 s each on 4 vCPUs (AMD EPYC).", "search for a saddle point, with the learned potential OrbMol-v2, 2 runs (12 atoms): 263 to 362 s each on 4 vCPUs (AMD EPYC, Intel Xeon).", "PBE0-D3(BJ) saddle search and vibrations, in the DFT code (12 atoms): 239 s on 8 vCPUs (AMD EPYC)."]}